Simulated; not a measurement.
{"formula": "Mn2NiRh9", "space_group": "P4/mmm", "property": "electric field gradients and quadrupole couplings", "method": {"name": "r²SCAN", "program": "our DFT code", "known_error": "In our tests on 74 crystals, none a known magnet or with a U, 83 quadrupole couplings lay typically 10% from the measured ones, but small ones can be far off, and in four salts with nearly degenerate d orbitals Fe's Mössbauer splittings were mostly 1.6 to 3 times too large."}, "notes": ["The gradients are for atoms at rest. Vzz is the tensor's principal value of largest size. A coupling is the size of eQVzz/h, for the isotope's tabulated quadrupole moment Q (Stone, IAEA, INDC(NDS)-0833, 2021). A site's number counts its element's sites in the structure's order.", "The gradient at Ni is less sure than the known error says. In our repeats of gradients over 0.3 × 10²¹ V/m² that passed our other checks, our DFT code's and VASP's sizes differed by over a quarter at 17 of 48 sites of Ni and 12 of 44 of Ir, against 4% of all others.", "The remaining notes are on the crystal's structure and ground state.", "r²SCAN can give a metal moments that are too large, or that the real one lacks, and can choose the wrong order."], "caution": "Some of these results are doubtful; see the notes after them.", "values": {"sites": {"Mn": {"Vzz_1e21_V_per_m2": -0.95, "asymmetry": 0.0, "Vzz_axis": "along c", "isotope": "55Mn", "quadrupole_coupling_size_MHz": 7.6, "highest_NQR_line_MHz": 2.28}, "Ni": {"Vzz_1e21_V_per_m2": 0.44, "asymmetry": 0.0, "isotope": "61Ni", "quadrupole_coupling_size_MHz": 1.72, "highest_NQR_line_MHz": 0.86}, "Rh1": {"Vzz_1e21_V_per_m2": 0.41, "asymmetry": 0.0}, "Rh2": {"Vzz_1e21_V_per_m2": null}, "Rh3": {"Vzz_1e21_V_per_m2": -1.84, "asymmetry": 0.0}, "Rh4": {"Vzz_1e21_V_per_m2": 0.89, "asymmetry": 0.82}}}, "structure": {"cell": {"a": 3.775, "c": 11.382}, "sites": [["Mn", "2g", 0, 0, 0.3315], ["Ni", "1a", 0, 0, 0], ["Rh", "1c", 0.5, 0.5, 0], ["Rh", "2e", 0, 0.5, 0.5], ["Rh", "2h", 0.5, 0.5, 0.3321], ["Rh", "4i", 0, 0.5, 0.1625]], "relaxed_in": "r²SCAN", "starting_structure": "a calculated one from the Alexandria database"}, "ground_state": {"method": "r²SCAN", "program": "our DFT code", "energy_above_hull_meV_per_atom": 30, "magnetic_order": "ferrimagnetic"}, "notes_on_the_results": {"notes": ["In 10²¹ V/m², Vzz comes out as −0.25 (asymmetry 0.91) at Rh2. That isn't given as a value, since it changes much with the k-points.", "At Mn, a coarser mesh of k-points changes the gradient by 6%.", "By Löwdin's projections, Mn's d orbitals hold 5.52 electrons, and dxy + dx²−y² − (dxz + dyz)/2 − dz² is −0.05, with z along the axis of Vzz. These counts move charge from anions to cations, so they compare only between sites with like neighbours, and to about 0.03 electron. A positive imbalance makes Vzz more positive, but uneven p orbitals, which aren't counted, often outweigh it.", "At Ni, Rh1, Rh3 and Rh4, a coarser mesh of k-points may change the gradient by up to a quarter, or by 0.04 × 10²¹ V/m² where it is small.", "The gradients are those of the magnetic state, whose order, uneven filling of the orbitals or slight distortion can give a site a gradient or an asymmetry that the structure's symmetry forbids. Where it makes a site's atoms differ, the largest is given. Vzz runs from −0.95 to −0.56 at Mn, from −1.84 to −1.66 at Rh3 and from −0.70 to +0.89 at Rh4. An NQR line leaves out the hyperfine field of that order, which would split it.", "Where the asymmetry is near 1, Vzz's sign and axis say little.", "The remaining notes are on the crystal's structure and ground state.", "In its magnetic order, a distortion shifts atoms by up to 0.04 Å, which is averaged out in the structure that is given."]}, "run_times": {"this_property": ["Our DFT code, r²SCAN single point with electric field gradients, 2 runs (12 atoms, spin-polarised): 72 s (486 k-points) and 1.9 min (1,152 k-points) on 16 vCPUs (AMD EPYC).", "Our DFT code, r²SCAN single point (12 atoms, 588 k-points, spin-polarised): 76 s on 16 vCPUs (AMD EPYC).", "Together these used 70 vCPU-minutes."]}}